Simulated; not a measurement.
{"series": "on hydroxylated rutile SnO₂(110), with 4.7 terminal OH and 4.7 bridging OH per nm²: SnMe(NMe₂)₃ binds at O–H and loses L as HL", "what_changes": "which ligand L reacts", "about": "These values are gathered from the members' own records, and the series may have further members that aren't given here. A pair of members is compared in the methods that have both. The methods disagree on it if two put it in opposite orders, each by more than any stated margin, and it's otherwise too close to tell if one is within that margin. Signs are counted likewise. A percentage is null where the mean size is within the margin. Agreement between methods doesn't show that they're right.", "quantities": [{"quantity": "the adsorption energy, in eV", "methods_and_checks": ["Plane-wave PAW DFT on slabs in the DFT code, with no zero-point terms. A learned potential proposed the structures, r²SCAN+rVV10 converged them, and any other method is a single point on those. This sort of step missed our check against measurements. Against 4 measured apparent activation energies, of silanes with silica's OH and of water with Al–CH₃, with zero-point terms added, r²SCAN+rVV10 was off by 0.27 eV on average (31% of their mean size), and too low in 2. On the same structures the error was 0.26 eV (30%) in HSE06-D3(BJ), 0.28 eV (33%) in rev-vdW-DF2, 0.48 eV (56%) in RPBE. Of 5 differences over 0.3 eV between those cases, r²SCAN+rVV10 had the right sign in 3, and was off by 0.45 eV (55%) on average. One reference was measured in supercritical CO₂, and one is our slope through two measured rates. No barrier of a metal precursor, or on a nitride, was checked. As a rough test of energies, one molecule's ligand exchanges in r²SCAN+rVV10 released this share of a whole cycle's measured heat, which includes the film's condensation: 72% for Al₂O₃. RPBE has no dispersion term, so can put a state that dispersion binds, as it does a large adsorbed molecule, far too high. The methods' agreement is therefore also counted without it."], "members": [{"member": "Me", "note": "Its own record lists a doubt.", "HSE06-D3(BJ)": -1.05, "rev-vdW-DF2": -0.92, "RPBE": 0.45}, {"member": "NMe₂", "r²SCAN+rVV10": -1.08, "HSE06-D3(BJ)": -1.13, "rev-vdW-DF2": -1.0, "RPBE": 0.32}]}, {"quantity": "the reaction energy, in eV", "methods_and_checks": ["Plane-wave PAW DFT on slabs in the DFT code, with no zero-point terms. A learned potential proposed the structures, r²SCAN+rVV10 converged them, and any other method is a single point on those. This sort of step missed our check against measurements. Against 4 measured apparent activation energies, of silanes with silica's OH and of water with Al–CH₃, with zero-point terms added, r²SCAN+rVV10 was off by 0.27 eV on average (31% of their mean size), and too low in 2. On the same structures the error was 0.26 eV (30%) in HSE06-D3(BJ), 0.28 eV (33%) in rev-vdW-DF2, 0.48 eV (56%) in RPBE. Of 5 differences over 0.3 eV between those cases, r²SCAN+rVV10 had the right sign in 3, and was off by 0.45 eV (55%) on average. One reference was measured in supercritical CO₂, and one is our slope through two measured rates. No barrier of a metal precursor, or on a nitride, was checked. As a rough test of energies, one molecule's ligand exchanges in r²SCAN+rVV10 released this share of a whole cycle's measured heat, which includes the film's condensation: 72% for Al₂O₃. RPBE has no dispersion term, so can put a state that dispersion binds, as it does a large adsorbed molecule, far too high. The methods' agreement is therefore also counted without it."], "members": [{"member": "Me", "note": "Its own record lists a doubt.", "HSE06-D3(BJ)": -1.4, "rev-vdW-DF2": -1.21, "RPBE": 0.46}, {"member": "NMe₂", "note": "In RPBE another of its products lies lower.", "r²SCAN+rVV10": -1.31, "HSE06-D3(BJ)": -1.29, "rev-vdW-DF2": -1.09, "RPBE": 0.03}]}]}